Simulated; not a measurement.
{"formula": "SrRh4As3", "space_group": "P4/mmm", "property": "relaxed structure and formation energy", "method": {"name": "r²SCAN", "program": "dft", "known_error": "On compounds other than oxides and halides in our tests, it missed measured formation enthalpies by 0.06 eV per atom and volumes by 1.6% on average. Its competing phases and elements may have used any of our builds. Put on one zero, their energies agreed within 0.13 meV per atom in nine of ten, but about one magnetic run in fifty ended in another state."}, "notes": ["A learned potential took the relaxation's first steps, and DFT finished it. No distortion of lower symmetry was looked for, except any that an order of spins or orbitals brings, so the crystal may be unstable against one.", "The hull is built from a list of measured and predicted phases of these elements, in the same method. Most of those were relaxed by a learned potential and then loosely by DFT, which in a few left the potential's cell as it was.", "In our tests the cohesive energies of 22 transition metals missed by 0.4 eV per atom on average, and a compound carries its elements' errors in proportion.", "The states at the Fermi level are averaged over about 0.1 eV.", "A label such as As1 counts that element's sites, in the structure's order.", "The formation energy is relative to fcc Sr (ferromagnetic in r²SCAN, unlike the real metal; the moments lower that metal by about 8 meV per Sr atom), fcc Rh and black As (not its usual form).", "Our list of phases has no other structure of this formula, so none was compared."], "structure": {"cell": {"a": 4.047, "c": 8.863}, "sites": [["Sr", "1a", 0, 0, 0], ["Rh", "4i", 0, 0.5, 0.3358], ["As", "1b", 0, 0, 0.5], ["As", "2h", 0.5, 0.5, 0.186]], "relaxed_in": "r²SCAN", "before_relaxation": {"source": "a calculated one from the Alexandria database", "space_group": "P4/mmm", "cell": {"a": 4.087, "c": 8.829}, "sites": [["Sr", "1a", 0, 0, 0], ["Rh", "4i", 0, 0.5, 0.3336], ["As", "1b", 0, 0, 0.5], ["As", "2h", 0.5, 0.5, 0.1807]]}}, "values": {"formation_energy_eV_per_atom": -0.758, "energy_above_hull_meV_per_atom": 0, "cohesive_energy_eV_per_atom": 4.78, "band_gap_eV": 0.0, "states_at_fermi_level_per_eV_per_atom": 0.36, "unenhanced_sommerfeld_coefficient_mJ_per_K2_per_mol_of_atoms": 0.85, "density_g_per_cm3": 8.28, "volume_Å3_per_atom": 18.14, "magnetic_order": "none", "dimensions_of_bonding": 3, "is_polar": false, "nearest_neighbours_Å": {"Rh–As": 2.42, "Sr–As": 3.3}, "neighbours": {"Sr": "8 As at 3.30 Å [SrAs₈ cube]", "Rh": "4 As (2 at 2.42 and 2 at 2.49 Å) and 5 Rh (4 at 2.86 and 1 at 2.91 Å) [RhAs₄ tetrahedron]", "As1": "8 Rh at 2.49 Å", "As2": "4 Rh at 2.42 Å and 4 Sr at 3.30 Å"}, "shortest_distances_of_other_pairs_Å": {"Sr–Rh": 3.6}, "lowest_mixture_of_other_formulas": [{"formula": "Sr2Rh6As5", "space_group": "I4/mmm", "share_of_atoms": 0.812, "formation_energy_eV_per_atom": -0.808, "structure_is_by_analogy": true}, {"formula": "Rh2As", "space_group": "Fm-3m", "share_of_atoms": 0.188, "formation_energy_eV_per_atom": -0.525, "structure_is_from": "the Materials Project"}], "energy_above_that_mixture_meV_per_atom": -3}, "notes_on_the_results": {"notes": ["Through its 8 As, Sr shares faces with 4 Sr, edges with 4 Sr and 8 Rh, and corners with 16 Rh. Through its 4 As, Rh shares edges with 2 Sr and 5 Rh, and corners with 4 Sr and 10 Rh (Rh–As–Rh 109 to 180°).", "The relaxed crystal is itself among the listed phases, one from Alexandria.", "No lower state came from starting with parallel spins."]}, "run_times": {"relaxation_and_ground_state": ["The learned potential PET-MAD, first guess at the structure, which DFT may not use (8 atoms): 12 s on 4 vCPUs (Intel Xeon).", "r²SCAN single point, 5 runs (8 atoms): from 6 s (216 k-points, light settings) to 12 s (216 k-points, spin-polarised, light settings) on 4 vCPUs (AMD EPYC), summing to 50 s.", "r²SCAN relaxation (8 atoms, 294 k-points, 5 steps): 15 s on 4 vCPUs (AMD EPYC).", "r²SCAN single point with band energies (8 atoms, 294 k-points, bands at 160 k-points): 20 s on 4 vCPUs (AMD EPYC).", "Together these used 6.5 vCPU-minutes."]}}